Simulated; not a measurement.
{"step": "CoH(PF3)4* → Co(PF3)4* + H*", "covered_by": "Si*, 9 in the cell, or 6.1 a nm²", "face": "CoSi₂(111)", "about": "Part of a network of reactions for the thermal atomic layer deposition of CoSi2 on itself. The slab was cut from the crystal at rev-vdW-DF2's lattice (a = 5.349 Å), and is 10.7 Å thick, with its lowest 50% of atoms held and Si outermost. In rev-vdW-DF2 it had the lowest surface energy of 18 endings of 9 low-index faces that aren't polar, each in its smallest cell, at chemical potentials midway between those of the film's equilibria with its two neighbouring solids. In rev-vdW-DF2's tests of this slab with Cl, CO and an adatom, a finer k-mesh than the energies' moved an energy of adsorption by up to 0.02 eV (1.6%), a wider cell (where the site was the same) by 0.01 eV (1.2%), and more held layers by 0.09 eV (7.5%), where the percentages are of those energies' mean size.", "method": "Plane-wave PAW DFT in our DFT code. rev-vdW-DF2 made the structures and vibrations, from starts that learned potentials proposed, and r²SCAN+rVV10, optB88-vdW and RPBE are single points on those structures. optB88-vdW is close kin to rev-vdW-DF2, so their agreement shows little. RPBE has no dispersion, so it binds large fragments too weakly, to the slab and to each other. A star marks what is adsorbed. Energies are electronic, with no zero-point energy unless they say so. PET-MAD ran with D3 dispersion. The slab is Co48Si96, with its lowest 72 atoms held, in a cell of 1.49 nm² by 32.5 Å, with a dipole correction. Its k-mesh is 2×2 shifted for structures and 3×3 shifted for energies, which are extrapolated from a Gaussian smearing of 0.2 eV. Each energy had a search for lower electronic states. rev-vdW-DF2's also tested for a magnet, and the other methods have spin only where it found one. In a bond or a structure the slab's atoms are marked (s) and the layer's (l), and z is from the slab's highest atom under the layer alone. Atoms count as bonded within 1.22 times the sum of their covalent radii plus 0.1 Å, and hollows of different stacking aren't told apart. Wavenumbers are with the slab held still, so by the reduced mass the stretch of a bond to one of its atoms is too low, by up to about half where that atom is much the lighter. The layer is held still too, so the stretch of a heavy atom's bond to one of its light atoms can be several times too low. The layer serves as the surface. Its atoms stay near their places in the lowest arrangement found in which all touch the slab, and none of the slab's moves by over about 1.8 Å. Each energy is taken against that layer alone. Whatever the equation names is added to the whole layer. Whether such a layer would form, or last at a process's temperature, isn't tested here. Each reactant and product is at its lowest found, in a cell of its own with the whole layer. But CoH(PF3)4* was sought by landing the free molecule, so a lower form may lie behind a barrier. A path may pass through such a form, and the values still count from the given one.", "the_layer_alone_in_rev-vdW-DF2": {"copies_by_their_bonds": {"Si to 1 Co and 3 Si": 4, "Si to 1 Co and 2 Si": 2, "Si to 1 Si": 2, "Si to 1 Co and 1 Si": 1}, "contacts_of_bonding_length_between_copies": {"Si–Si": 10}}, "search": "The learned potential PET-MAD began 18 scans and 40 guesses with the bonds half made, and refined the lowest. DFT tried 3 of its lowest paths, and a lower one may exist. Moves between sites are taken to be faster than the step.", "known_errors": ["Against 15 barriers of small molecules on Ru, Rh, Ir and NiAl, derived from measurements (three are those of functionals that match molecular beams, one of them RPBE), the mean absolute error was 0.41 eV (46% of the mean size) in rev-vdW-DF2, 0.50 (55%) in r²SCAN+rVV10, 0.35 (39%) in optB88-vdW and 0.16 (18%) in RPBE. On average rev-vdW-DF2 put the 7 from the gas 0.56 eV (77%) too low, the 5 splittings on the surface 0.29 eV (31%) too low and the 3 recombinations 0.28 eV (22%) too high. In rev-vdW-DF2, 29 differences between them of over 0.2 eV (0.87 on average) were 58% off, and 86% had the right sign. So rev-vdW-DF2 missed our pass mark (0.2 eV and 25%, with differences under 50% off and 85% right in sign). RPBE met it. Trends between faces are barely tested. No measured case had a halogen, a precursor or a large ligand, or was on Mo or a silicide.", "In all 26 whole reactions that were checked against tabulated enthalpies (of metal halides, carbonyls and RuO₄), all four methods put the way from the gaseous precursor to the film too far uphill, by a mean 1.6 to 1.9 eV a molecule (47% to 57% of the mean size). Their spread doesn't show this error, and how it's shared among the steps is unknown.", "That check is of clean faces. Among spectators only two values were checked, water's binding among O on Ru and CO's barrier to burning among O on Rh (with 0.44 of a layer, against the measured 0.5), and the mean absolute error was 0.18 eV (20% of the mean size) in rev-vdW-DF2, 0.33 (37%) in r²SCAN+rVV10, 0.18 (21%) in optB88-vdW and 0.27 (30%) in RPBE. These are too few for a pass.", "A lower arrangement may exist. A fragment that is no step's reactant has seldom had such a start.", "Of 161 random states and tops on covered faces, a search twice as long from another seed found one lower by over 0.1 eV for 29 (18%), by 1.12 eV at most, and only a higher one for 25. It found one for 1 of the 2 that had none.", "In 14 random cases with no spin in the narrower cells, VASP's r²SCAN+rVV10 gave the saddles' heights over their two ends within 0.008 eV of this program's on average (1.0% of their mean size), and 0.04 eV at worst."], "outcome": "The top is a saddle that was converged on DFT's forces, with a negative curvature along its mode. DFT relaxations from its two sides gave the structures before and after it. Those could stop at 0.05 eV/Å, so either may be a shelf and no true minimum.", "top_above_the_reactants_eV": {"covered": {"rev-vdW-DF2": 0.41, "r²SCAN+rVV10": 0.54, "optB88-vdW": 0.39, "RPBE": 0.55, "range": "0.16 eV, 34% of their mean size (0.15 eV without RPBE)"}, "clean": {"rev-vdW-DF2": 0.88, "r²SCAN+rVV10": 0.97, "optB88-vdW": 0.88, "RPBE": 1.32}}, "top_above_the_free_molecule_eV": {"covered": {"rev-vdW-DF2": -0.25, "r²SCAN+rVV10": -0.21, "optB88-vdW": -0.52, "RPBE": 0.89, "range": "1.41 eV, 302% of their mean size (0.31 eV without RPBE)", "signs": "differ, but only by RPBE's"}, "clean": {"rev-vdW-DF2": 0.33, "r²SCAN+rVV10": 0.36, "optB88-vdW": 0.13, "RPBE": 1.59}}, "top_above_the_products_eV": {"covered": {"rev-vdW-DF2": 1.52, "r²SCAN+rVV10": 2.12, "optB88-vdW": 1.4, "RPBE": 1.44, "range": "0.72 eV, 44% of their mean size (0.72 eV without RPBE)"}, "clean": {"rev-vdW-DF2": 0.62, "r²SCAN+rVV10": 0.67, "optB88-vdW": 0.67, "RPBE": 0.69}}, "reaction_energy_eV": {"covered": {"rev-vdW-DF2": -1.11, "r²SCAN+rVV10": -1.58, "optB88-vdW": -1.0, "RPBE": -0.89, "range": "0.69 eV, 60% of their mean size (0.58 eV without RPBE)", "signs": "agree"}, "clean": {"rev-vdW-DF2": 0.26, "r²SCAN+rVV10": 0.3, "optB88-vdW": 0.21, "RPBE": 0.64}}, "rise_of_the_top_from_the_clean_face_eV": {"rev-vdW-DF2": -0.58, "r²SCAN+rVV10": -0.56, "optB88-vdW": -0.66, "RPBE": -0.7, "range": "0.14 eV, 22% of their mean size (0.10 eV without RPBE)", "signs": "agree"}, "rates": {"about": "By transition-state theory, at kT/h over the highest in free energy of the top and the two sides, with no tunnelling, diffusion or count of equivalent paths. Where two fragments meet, a constant is per site, and is to be multiplied by both coverages. The adsorbate's atoms vibrate harmonically on a rigid slab, with imaginary modes and those under 50 cm⁻¹ raised to that, which understates the entropy of what is loosely bound. They leave out the layer's own vibrations and the entropy of its arrangements.", "°C": [200, 300, 400], "forward": {"rev-vdW-DF2_zero_point_change_to_the_top_eV": -0.09, "rev-vdW-DF2_prefactor_over_the_top_at_300_°C_per_s": "2.3e+12", "log10_rate_constant_per_s": {"rev-vdW-DF2": [8.9, 9.5, 10.0], "r²SCAN+rVV10": [7.6, 8.4, 9.1], "optB88-vdW": [9.1, 9.7, 10.1], "RPBE": [7.5, 8.4, 9.0], "range": [1.6, 1.3, 1.1], "range_without_RPBE": [1.5, 1.3, 1.0]}}, "backward": {"rev-vdW-DF2_zero_point_change_to_the_top_eV": -0.1, "rev-vdW-DF2_prefactor_over_the_top_at_300_°C_per_s": "1.8e+13", "log10_rate_constant_per_s": {"rev-vdW-DF2": [-2.0, 0.7, 2.6], "r²SCAN+rVV10": [-8.3, -4.5, -1.8], "optB88-vdW": [-0.7, 1.8, 3.6], "RPBE": [-1.1, 1.5, 3.3], "range": [7.6, 6.3, 5.4], "range_without_RPBE": [7.6, 6.3, 5.4]}}, "from_the_gas": {"about": "Of an ideal gas that is trapped at every collision, and then either leaves or takes this step, on 15 sites a nm².", "collisions_per_site_and_s_at_10_Pa": [4000.0, 3600.0, 3300.0], "log10_chance_per_collision": {"rev-vdW-DF2": [-2.3, -2.7, -3.0], "r²SCAN+rVV10": [-2.8, -3.1, -3.3], "optB88-vdW": [-0.1, -0.5, -1.0], "RPBE": [-14.5, -12.8, -11.5], "range": [14.4, 12.3, 10.5], "range_without_RPBE": [2.7, 2.6, 2.3]}}}, "in_rev-vdW-DF2": {"apart": {"CoH(PF3)4*": "no bond to the slab", "Co(PF3)4*": "Co to 1 Si", "H*": "H to 1 Si"}, "along_the_path": {"before": {"eV_against_the_top_on_the_structures_mesh": -0.36, "parting_Co1–H18_Å": 1.5, "bonded": "no bond to the slab"}, "top": {"eV_against_the_top_on_the_structures_mesh": 0.0, "parting_Co1–H18_Å": 2.28, "bonded": "H to 1 Si"}, "after": {"eV_against_the_top_on_the_structures_mesh": -0.04, "parting_Co1–H18_Å": 2.99, "bonded": "H to 1 Si"}}, "at_the_top": {"bonds_to_the_slab_Å": {"H18–Si(l)": [1.62]}, "own_bonds_Å": {"Co1–P3": 2.06, "F2–P3": 1.6, "P3–F4": 1.58, "P3–F5": 1.59, "Co1–P7": 2.06, "F6–P7": 1.59, "P7–F8": 1.6, "P7–F9": 1.6, "Co1–P11": 2.07, "F10–P11": 1.58, "P11–F12": 1.58, "P11–F13": 1.58, "Co1–P15": 2.06, "F14–P15": 1.6, "P15–F16": 1.59, "P15–F17": 1.6}, "bader_charge_e": -0.98, "bader_charges_e": {"Co1": -0.03, "F2": -0.81, "P3": 2.27, "F4": -0.79, "F5": -0.81, "F6": -0.8, "P7": 2.25, "F8": -0.82, "F9": -0.82, "F10": -0.79, "P11": 2.37, "F12": -0.79, "F13": -0.79, "F14": -0.82, "P15": 2.26, "F16": -0.8, "F17": -0.81}, "work_function_eV": {"the_layer_alone": 4.87, "with_it": 5.65}, "wavenumbers_cm-1": "24i 15 18 20 32 33 37 43 47 50 55 56 65 71 78 170 177 178 204 208 211 215 216 221 314 335 337 340 345 346 356 360 369 388 391 486 492 494 497 526 690 737 744 757 766 770 781 784 790 802 821 834 851 1154", "structure_Å": "Co1 0.00 0.00 4.49; F2 -2.94 1.22 4.63; P3 -1.94 0.09 5.17; F4 -2.24 0.31 6.71; F5 -2.94 -1.14 4.96; F6 1.35 -2.84 4.78; P7 0.72 -1.79 3.77; F8 -0.19 -2.84 2.98; F9 1.95 -1.82 2.73; F10 0.78 -1.12 7.35; P11 1.01 0.03 6.29; F12 2.60 -0.01 6.29; F13 0.83 1.26 7.27; F14 -0.16 2.71 2.76; P15 0.74 1.73 3.66; F16 1.29 2.87 4.63; F17 2.01 1.71 2.69; H18 -1.29 -0.10 2.61; Si(l) -2.33 -0.48 1.43"}}, "notes": ["CoH(PF3)4* is taken as it lands from the gas, with no full bond from its Co to the slab. A form with one may be much lower, and may be the one in which it lands on another face.", "Some of the clean face's values are from a cell of another width.", "In RPBE the reactant lies above the free molecule at this structure, so barriers and rates from that state mean little there."], "doubts": ["Some of these results are doubtful; see the notes after them."], "notes_on_the_results": {"doubts": ["Co(PF3)4* moves an atom of the slab or the layer by 1.33 Å, so it doesn't simply lie on the face as that was cut.", "Co(PF3)4* on the clean face moves an atom of the slab by 0.82 Å, so it doesn't simply lie on the face as that was cut.", "H* moves distant atoms of the slab or the layer by up to 0.98 Å, so its energy may include a change of the face itself.", "In rev-vdW-DF2 the minimum just after the top is shallow, and lies about 1.49 eV above the products' own states. The way on from there wasn't followed, so the barrier may be too low."]}, "run_times": ["a search for a fragment's layers with the learned potential PET-MAD (179 atoms): 16,302 s on 16 vCPUs (Intel Xeon).", "anneals by molecular dynamics, and relaxations with a learned potential, and not DFT (153 atoms): 52 s on one shared H100.", "relaxations with a learned potential, and not DFT (153 atoms): 1 s on one shared H100.", "rev-vdW-DF2 relaxation of a slab in our DFT code, 4 runs (153 atoms): 105 to 209 s each on 16 vCPUs (AMD EPYC).", "rev-vdW-DF2 single point on a slab in our DFT code, with a search for lower electronic states, 3 runs (153 atoms): 67 to 2,882 s each on 16 vCPUs (AMD EPYC, Intel Xeon).", "a search for a fragment's poses with the learned potential PET-MAD (171 atoms): 4,528 s on 16 vCPUs (Intel Xeon).", "a search for a step's saddles with the learned potential PET-MAD (171 atoms): 2,786 s on 16 vCPUs (AMD EPYC).", "rev-vdW-DF2 search for a saddle and its ends in our DFT code, with the learned potential PET-MAD choosing the steps (171 atoms): 2,297 s on 16 vCPUs (Intel Xeon).", "r²SCAN+rVV10 single point on a slab in our DFT code, with a search for lower electronic states, 2 runs (153 to 171 atoms): 672 to 1,250 s each on 16 vCPUs (Intel Xeon).", "optB88-vdW single point on a slab in our DFT code, with a search for lower electronic states, 2 runs (153 to 171 atoms): 100 to 278 s each on 16 vCPUs (AMD EPYC, Intel Xeon).", "RPBE single point on a slab in our DFT code, with a search for lower electronic states, 2 runs (153 to 171 atoms): 69 to 88 s each on 16 vCPUs (AMD EPYC).", "a run of our DFT code that needed more memory (171 atoms): 446 s on 16 vCPUs (AMD EPYC).", "rev-vdW-DF2 single point on a slab in our DFT code, with a search for lower electronic states (171 atoms): 617 s on 32 vCPUs (Intel Xeon).", "rev-vdW-DF2 force constants of an adsorbate by finite differences in our DFT code, 3 runs (171 atoms): 1,310 to 2,512 s each on 16 vCPUs (AMD EPYC, Intel Xeon)."]}